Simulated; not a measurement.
{"formula": "Na4CaCl6", "space_group": "Cmcm", "property": "Bader charges", "method": {"name": "r²SCAN, with Bader's analysis of the density", "program": "our DFT code", "known_error": "In our tests on over 100 crystals, our DFT code's and VASP's mean charges of an element differed by 0.01 e in the median, and by about 0.3 e at most, in perchlorates, where our DFT code's match a calculation with all the electrons."}, "notes": ["Sites are numbered by element in the order of the structure's list, and are given only where an element's atoms differ by 0.05 e or more.", "A Bader charge is not an oxidation state: in a salt it's usually smaller, and in an alloy it also counts how the atoms share the space.", "Our own script averages the atoms' charges, and gives any maximum of the density on a bond between two like atoms of a non-metal or metalloid to those atoms.", "The remaining notes are on the crystal's structure and ground state.", "The gap of a halide in r²SCAN is typically 25 to 35% too narrow, by our tests."], "structure": {"cell": {"a": 3.869, "b": 13.062, "c": 19.964}, "sites": [["Na", "8f", 0, 0.094, 0.1274], ["Na", "8f", 0, 0.36, 0.0401], ["Ca", "4c", 0, 0.845, 0.25], ["Cl", "4a", 0, 0, 0], ["Cl", "4c", 0, 0.1961, 0.25], ["Cl", "8f", 0, 0.2718, 0.5874], ["Cl", "8f", 0, 0.4451, 0.167]], "relaxed_in": "r²SCAN", "starting_structure": "a calculated one from the Alexandria database"}, "values": {"mean_charges_e": {"Na": 0.88, "Ca": 1.63, "Cl": -0.86}, "charges_of_unlike_sites_e": {"Cl1": -0.88, "Cl2": -0.83, "Cl3": -0.88, "Cl4": -0.85}, "mean_basin_volumes_Å3": {"Na": 9.0, "Ca": 14.0, "Cl": 33.7}}, "ground_state": {"method": "r²SCAN", "program": "our DFT code", "energy_above_hull_meV_per_atom": 18, "magnetic_order": "none"}, "run_times": {"this_property": ["Our DFT code, r²SCAN single point with Bader charges (22 atoms, 80 k-points): 32 s on 4 vCPUs (AMD EPYC)."]}}